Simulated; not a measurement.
{"material": "Al0.75Sc0.25N with Ca on 2.08% of the cation sites and Hf on 2.08% of the cation sites, stress-free", "wanted": "its permittivity, stiffness and piezoelectric constants", "series": ["Al0.75Sc0.25N with 1 X on cation sites and 1 Hf on cation sites, in a cell of 48 formula units, stress-free: the element X changes", "Al0.75Sc0.25N with 1 Ca on cation sites and 1 X on cation sites, in a cell of 48 formula units, stress-free: the element X changes", "Al0.75Sc0.25N with n Ca on cation sites and n Hf on cation sites, in a cell of 48 formula units, stress-free: the number n changes"], "method": "Plane-wave PAW DFT in our DFT code, at 0 K, in a neutral periodic cell of 48 formula units, Al34Sc12HfCaN48, with a smooth cutoff centred at 570 eV (510 in HSE06). Structures were searched with the learned potential PET-MAD, and relaxed on the forces of r²SCAN+rVV10. The cations are in one fixed quasi-random arrangement. The cell's a and c are relaxed, and it keeps its hexagonal shape. Values in r²SCAN, PBEsol, LDA and HSE06 are each relaxed again in that functional, on its own lattice. Gaps are between the last filled and the first empty level on four k-points that include Γ, after a search for lower electronic states. Optical permittivities and Born charges are by perturbation theory, on k-points that our DFT code refines. The ions' harmonic response, the stiffness and the Berry phases are by finite differences on the k-point (¼, ¼, ¼), and in HSE06 on those four points.", "definitions": "Permittivities are relative and at fixed strain, stiffnesses are at fixed field, and piezoelectric constants are the proper ones. All are those of one domain, with no part from moving walls, hopping defects or a change of phase. Axis 3 is c, from a cation to the anion that it bonds along c, and the tensors are averaged about it. d33f = e33/C33 and e31f = e31 − e33·C13/C33 are a clamped film's, kt² = e33²/(e33² + ε₀·ε33·C33), and the sound speed is the longitudinal one at open circuit. The effective polar frequency is that at which one vibration with all the Born charges' strength would give the ions' part of the permittivity. The shifts are means along axis 3, for a field or a strain along it, and linearity is tested only there. Coordinations are Hoppe's effective ones.", "known_errors": ["Mean errors of r²SCAN+rVV10 against measurements at room temperature, with marks that were set beforehand: undoped wurtzites' stiffness, 5% on 15 values (mark 10%); undoped wurtzites' piezoelectric constants, 17% on 6 values (mark 20%); undoped wurtzites' static permittivity, 8% on 5 values (mark 15%); AlScN's stiffness, 5% on 14 values (mark 10%) and 8% on 6 changes with doping (mark 50%); AlScN's piezoelectric constants e, 10% on 11 values (mark 20%) and 22% on 2 changes with doping (mark 50%); AlScN's piezoelectric constants d, 13% on 7 values (mark 30%); d33 in wurtzite alloys other than AlScN, 57% on 4 values (mark 30%), which misses; their gain in d33, 37% on 6 changes with doping (mark 50%); AlN alloys' coupling, 36% on 7 values (mark 30%) and 65% on 2 changes with doping (mark 50%), which misses; AlN alloys' sound speed, 6% on 5 values (mark 7%) and 20% on 3 changes with doping (mark 50%); AlN alloys' static permittivity, 19% on 8 values (mark 20%); wurtzites' optical permittivity, 12% on 11 values (mark 10%) and 37% on 5 changes with doping (mark 50%), which misses.", "For AlN and its alloys alone, the sizes were off by these amounts: static permittivity −35 to +15% (9 values); constants e −13 to +24% (14 values); constants d −22 to +28% (9 values); coupling −4 to +94% (7 values); stiffness −16 to +14% (19 values); optical permittivity −6 to −3% (3 values).", "Most alloys' measured values are films' or resonators', and laboratories differ by up to about half, so that error may not all be the method's. Strained films, GaN's piezoelectric constants and hosts other than AlN, GaN and ZnO weren't checked against measurements.", "Against denser k-meshes, in three alloys, the semilocal permittivities, stiffnesses and e33 moved by 0.2% at most, and the shears' e by under 2%.", "In 8 polar cells VASP, along our DFT code's patterns of shifts, differed on average by 12.6% in the ions' part of ε33, 1.2% in e33 and 0.3% in C33.", "In 12 nitride alloys, the standard deviation between two or three quasi-random arrangements was 0 to 8% in e33, 1 to 12% in d33f and 0 to 5% in ε33."], "phases": {"wurtzite": {"static_permittivity_33": {"r²SCAN+rVV10": 12.33, "r²SCAN": 12.36, "PBEsol": 13.21, "LDA": 12.99, "HSE06": 12.22}, "static_permittivity_11": {"r²SCAN+rVV10": 9.27, "r²SCAN": 9.31, "PBEsol": 9.82, "LDA": 9.63, "HSE06": 9.1}, "optical_permittivity_33": {"r²SCAN+rVV10": 5.09, "r²SCAN": 5.07, "PBEsol": 5.57, "LDA": 5.51, "HSE06": 4.86}, "optical_permittivity_11": {"r²SCAN+rVV10": 4.88, "r²SCAN": 4.86, "PBEsol": 5.3, "LDA": 5.25, "HSE06": 4.67}, "e33_C_per_m2": {"r²SCAN+rVV10": 2.23, "r²SCAN": 2.16, "PBEsol": 2.36, "LDA": 2.48, "HSE06": 2.25}, "e31_C_per_m2": {"r²SCAN+rVV10": -0.7, "r²SCAN": -0.67, "PBEsol": -0.72, "LDA": -0.76, "HSE06": -0.69}, "e15_C_per_m2": {"r²SCAN+rVV10": -0.3, "r²SCAN": -0.28, "PBEsol": -0.3, "LDA": -0.32, "HSE06": -0.29}, "d33_pm_per_V": {"r²SCAN+rVV10": 15.4, "r²SCAN": 14.5, "PBEsol": 19.3, "LDA": 20.4, "HSE06": 15.7}, "d31_pm_per_V": {"r²SCAN+rVV10": -5.8, "r²SCAN": -5.5, "PBEsol": -7.2, "LDA": -7.6, "HSE06": -5.8}, "d15_pm_per_V": {"r²SCAN+rVV10": -2.9, "r²SCAN": -2.8, "PBEsol": -3.2, "LDA": -3.2, "HSE06": -2.8}, "d33f_pm_per_V": {"r²SCAN+rVV10": 9.21, "r²SCAN": 8.87, "PBEsol": 10.87, "LDA": 11.13, "HSE06": 9.38}, "e31f_C_per_m2": {"r²SCAN+rVV10": -1.89, "r²SCAN": -1.79, "PBEsol": -2.11, "LDA": -2.27, "HSE06": -1.9}, "thickness_coupling_kt2_percent": {"r²SCAN+rVV10": 15.8, "r²SCAN": 14.9, "PBEsol": 18.0, "LDA": 19.4, "HSE06": 16.3}, "C33_GPa": {"r²SCAN+rVV10": 242, "r²SCAN": 243, "PBEsol": 217, "LDA": 223, "HSE06": 240}, "C11_GPa": {"r²SCAN+rVV10": 317, "r²SCAN": 316, "PBEsol": 298, "LDA": 312, "HSE06": 319}, "C12_GPa": {"r²SCAN+rVV10": 146, "r²SCAN": 143, "PBEsol": 143, "LDA": 153, "HSE06": 145}, "C13_GPa": {"r²SCAN+rVV10": 129, "r²SCAN": 126, "PBEsol": 127, "LDA": 136, "HSE06": 129}, "C44_GPa": {"r²SCAN+rVV10": 101, "r²SCAN": 101, "PBEsol": 94, "LDA": 98, "HSE06": 102}, "sound_speed_along_c_km_per_s": {"r²SCAN+rVV10": 8.99, "r²SCAN": 8.99, "PBEsol": 8.64, "LDA": 8.72, "HSE06": 8.98}, "gap_eV": {"r²SCAN+rVV10": 3.77, "r²SCAN": 3.79, "PBEsol": 3.32, "LDA": 3.29, "HSE06": 4.72}, "lattice_constants_A": {"r²SCAN+rVV10": [3.243, 5.02], "r²SCAN": [3.246, 5.034], "PBEsol": [3.249, 5.01], "LDA": [3.225, 4.959], "HSE06": [3.245, 5.018]}, "what_explains_them_in_r²SCAN+rVV10": {"c_over_a": 1.548, "mean_u": 0.3918, "least_and_most_buckling_of_a_column_A": [0.33, 0.64], "volume_per_cation_site_A3": 22.86, "density_g_per_cm3": 3.553, "by_element": {"Al": {"coordination": 4.0, "bond_A": 1.904, "bader_charge_e": 2.49, "born_charge_11_33_e": [2.62, 2.72], "shift_against_N_pm_per_MV_per_cm": 0.25, "shift_against_N_pm_per_percent_of_strain": 1.0}, "Sc": {"coordination": 4.0, "bond_A": 2.077, "bader_charge_e": 1.88, "born_charge_11_33_e": [2.99, 3.27], "shift_against_N_pm_per_MV_per_cm": 0.44, "shift_against_N_pm_per_percent_of_strain": 2.15}, "Ca": {"coordination": 4.0, "bond_A": 2.237, "bader_charge_e": 1.42, "born_charge_11_33_e": [2.17, 2.16], "shift_against_N_pm_per_MV_per_cm": 0.32, "shift_against_N_pm_per_percent_of_strain": 2.26}, "Hf": {"coordination": 4.0, "bond_A": 2.055, "bader_charge_e": 2.35, "born_charge_11_33_e": [3.68, 4.25], "shift_against_N_pm_per_MV_per_cm": 0.47, "shift_against_N_pm_per_percent_of_strain": 1.88}, "N": {"coordination": 3.8, "bond_A": 1.936, "bader_charge_e": -2.32, "born_charge_11_33_e": [-2.72, -2.88]}}, "largest_shear_stress_that_the_held_shape_leaves_GPa": 0.5, "effective_polar_frequency_11_33_per_cm": [614, 505], "ions'_part_of_the_permittivity_33": {"linear": 7.24, "between fields of ±1 MV/cm": 7.23}, "with_the_ions_clamped": {"e33_C_per_m2": -0.5, "C33_GPa": 379}, "ions'_part_of_e33_C_per_m2": {"linear": 2.73, "between strains of ±0.5%": 2.73}}}}, "changes": {"from": "AlN with Sc on 25% of the cation sites, stress-free", "the wurtzite phase's static permittivity along c": {"r²SCAN+rVV10": 0.36, "r²SCAN": 0.38, "PBEsol": 0.41, "LDA": 0.41, "HSE06": 0.36, "methods_agree_on_the_sign": "yes"}, "the wurtzite phase's e33, in C/m²": {"r²SCAN+rVV10": -0.02, "r²SCAN": -0.01, "PBEsol": 0.0, "LDA": -0.01, "HSE06": -0.02, "methods_agree_on_the_sign": "too close to tell"}, "the wurtzite phase's d33 with its plane clamped, in pm/V": {"r²SCAN+rVV10": 0.15, "r²SCAN": 0.21, "PBEsol": 0.32, "LDA": 0.29, "HSE06": 0.18, "methods_agree_on_the_sign": "yes"}, "the wurtzite phase's thickness coupling kt², in %": {"r²SCAN+rVV10": -0.3, "r²SCAN": -0.1, "PBEsol": 0.0, "LDA": -0.1, "HSE06": -0.3, "methods_agree_on_the_sign": "too close to tell"}, "the wurtzite phase's C33, in GPa": {"r²SCAN+rVV10": -6, "r²SCAN": -8, "PBEsol": -7, "LDA": -7, "HSE06": -6, "methods_agree_on_the_sign": "yes"}}, "r²SCAN+rVV10_structure_of_the_wurtzite_phase": {"cell_A": [[9.728, 0.0, 0.0], [0.0, 11.233, 0.0], [0.0, 0.0, 10.041]], "fractional_positions": {"Al": "0.9986 0.0039 0.0017; 0.1626 0.2503 0.0029; 0.0004 0.1625 0.2505; 0.1616 0.4052 0.2480; 0.9943 0.9999 0.5010; 0.1533 0.2534 0.5016; 0.9977 0.1621 0.7536; 0.1634 0.4137 0.7553; 0.0000 0.4940 0.9988; 0.1604 0.9233 0.2559; 0.0000 0.5011 0.5076; 0.1569 0.7541 0.5138; 0.9928 0.6688 0.7498; 0.1610 0.9231 0.7480; 0.3324 0.1744 0.2639; 0.5029 0.4114 0.2553; 0.5101 0.2501 0.4999; 0.3324 0.4957 0.0087; 0.5017 0.7489 0.9971; 0.5071 0.9226 0.2579; 0.5099 0.7527 0.5054; 0.5026 0.9142 0.7463; 0.8358 0.2450 0.0038; 0.6672 0.1624 0.2581; 0.6735 0.9969 0.5040; 0.8347 0.2415 0.5018; 0.6726 0.1577 0.7486; 0.6643 0.5032 0.0015; 0.8342 0.7519 0.9969; 0.8332 0.9233 0.2537; 0.6715 0.5054 0.5023; 0.8345 0.7511 0.5086; 0.6722 0.6762 0.7556; 0.8397 0.9167 0.7487", "Sc": "0.1618 0.7548 0.9809; 0.3303 0.0002 0.0091; 0.5036 0.2520 0.0019; 0.3329 0.9961 0.4817; 0.3289 0.1659 0.7343; 0.4994 0.4181 0.7433; 0.3342 0.6764 0.2422; 0.3273 0.4966 0.4820; 0.3354 0.6666 0.7399; 0.6729 0.9928 0.9956; 0.8331 0.4081 0.2524; 0.6668 0.6744 0.2417", "Ca": "0.0030 0.6692 0.2471", "Hf": "0.8347 0.4120 0.7413", "N": "0.9992 0.0031 0.1931; 0.1664 0.2426 0.1949; 0.9975 0.1631 0.4409; 0.1442 0.4102 0.4364; 0.9990 0.0032 0.6897; 0.1440 0.2564 0.6903; 0.9987 0.1690 0.9444; 0.1674 0.4145 0.9448; 0.0072 0.4782 0.1811; 0.1805 0.7769 0.1795; 0.9981 0.6647 0.4743; 0.1461 0.9105 0.4439; 0.0089 0.5043 0.6995; 0.1522 0.7588 0.7085; 0.9834 0.6543 0.9418; 0.1555 0.9335 0.9332; 0.3345 0.0079 0.2300; 0.5020 0.2466 0.2120; 0.3304 0.1863 0.4574; 0.5189 0.4135 0.4476; 0.3334 0.9855 0.6916; 0.5184 0.2422 0.6897; 0.3235 0.1741 0.9427; 0.4996 0.4280 0.9487; 0.3316 0.4841 0.2058; 0.5003 0.7707 0.1839; 0.3320 0.6842 0.4624; 0.5197 0.9109 0.4449; 0.3175 0.4895 0.6867; 0.5166 0.7548 0.6925; 0.3442 0.6565 0.9536; 0.4968 0.9059 0.9335; 0.6665 0.0044 0.2037; 0.8320 0.2326 0.1926; 0.6706 0.1621 0.4476; 0.8341 0.4132 0.4709; 0.6707 0.9957 0.6969; 0.8345 0.2335 0.6900; 0.6801 0.1685 0.9355; 0.8295 0.4118 0.9488; 0.6562 0.4941 0.1883; 0.8238 0.7739 0.1795; 0.6717 0.6673 0.4510; 0.8346 0.9155 0.4462; 0.6721 0.5169 0.6924; 0.8330 0.7543 0.6982; 0.6685 0.6676 0.9472; 0.8514 0.9114 0.9349"}}, "run_times": ["one phase's search with PET-MAD, and its r²SCAN+rVV10 relaxations in our DFT code, 2 runs (96 atoms): 190 to 234 s each on 8 vCPUs (Intel Xeon).", "r²SCAN+rVV10 relaxations and responses to fields and strains, for 1 phase, in our DFT code (96 atoms): 946 s on 16 vCPUs (Intel Xeon).", "the phases relaxed again in r²SCAN, in our DFT code, with steps from PET-MAD (96 atoms): 50 s on 8 vCPUs (Intel Xeon).", "r²SCAN relaxations and responses to fields and strains, for 1 phase, in our DFT code (96 atoms): 533 s on 16 vCPUs (Intel Xeon).", "the phases relaxed again in PBEsol, in our DFT code, with steps from PET-MAD (96 atoms): 33 s on 8 vCPUs (Intel Xeon).", "PBEsol relaxations and responses to fields and strains, for 1 phase, in our DFT code (96 atoms): 428 s on 16 vCPUs (Intel Xeon).", "the phases relaxed again in LDA, in our DFT code, with steps from PET-MAD (96 atoms): 49 s on 8 vCPUs (Intel Xeon).", "LDA relaxations and responses to fields and strains, for 1 phase, in our DFT code (96 atoms): 299 s on 16 vCPUs (Intel Xeon).", "HSE06 relaxations and responses to fields and strains, for 1 phase, in our DFT code (96 atoms): 7,695 s on 16 vCPUs (Intel Xeon)."]}